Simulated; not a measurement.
{"material": "amorphous SiO₂/largely crystalline HfO₂ with an oxide layer of 75% In and 25% La", "family": "dipole layers between amorphous silica and largely crystalline hafnia", "design": {"dopant": "La", "codopant": "In", "share": 75}, "added_cations_1e14_per_cm2": {"In": 5.44, "La": 1.81}, "method": "Learned potentials made this structure. NEP89 quenched the two films, and PET-MAD relaxed them, and then, with every mass set to 25 u, melted the middle of the stack at 5000 K, held it at 3200 K for 4.5 ps, cooled it to 1400 K in 9 ps and then to 100 K, and relaxed it. r²SCAN at 500 eV (PAW, Γ point, dipole correction) then relaxed it for up to 12 steps, towards 0.12 eV/Å. Atoms tagged 0 stayed where the potentials put them, and those tagged 2 moved as one body. The undoped stacks' and crystalline oxides' values were calculated beforehand in the DFT code, with the same PAW files. A threshold shift is the vacuum step of a blank, which is the same stack with a layer of HfO₂, less this stack's.", "check_against_measurements": "This method missed its check: for six elements, differences between mean shifts were 0.32 V off, where 0.25 was allowed and predicting no change gives 0.44. That supports a large change's direction, and not its size. The other quantities are unchecked. No measured shift was compared for In.", "limits": "There is no silicon channel, gate metal or fixed charge, and the layer was put at the interface by hand. The potentials have no explicit long-range electrostatics. PET-MAD's energies favour large dipoles more than r²SCAN's do, so it probably exaggerates differences between layers. The slab's free faces can set its gap. The melt's height is fixed by an assumed volume for each oxide, which the added thickness mostly repeats.", "note": "This is one small glass. Its step scatters from glass to glass by 0.6 to 1.2 V, depending on the layer, so only the mean of many is a prediction. A state's shares are as the DFT code divides it among the atoms, and another division would give other shares.", "zero_of_the_shifts": "The blank only adds HfO₂ to HfO₂, which should shift nothing, yet its vacuum step lies 0.26 ± 0.05 V from that of the stack with no layer, for an unknown cause. So the zero of these shifts is unsure by about that much, and those from the blank were mostly more negative than the measured ones. This layer's mean shift is negative from the blank and positive from the stack with no layer, so the calculation doesn't show which way it moves a threshold.", "threshold_shift_of_all_cells_V": {"mean": -0.252, "standard_error": 0.069, "cells": 127, "mean_from_the_stack_with_no_layer": 0.016}, "r2SCAN": {"vacuum_step_hafnia_less_silica_eV": -1.708, "slab_gap_eV": 3.085, "highest_filled_state_shares": {"O": 0.95, "Si": 0.03, "Hf": 0.0, "In": 0.01, "La": 0.0}, "lowest_empty_state_shares": {"O": 0.52, "Si": 0.02, "Hf": 0.08, "In": 0.34, "La": 0.04}, "threshold_shift_V": 0.441, "largest_force_left_eV_per_angstrom": 0.4, "dopants": {"In": {"effective_coordination_number": 4.65, "oxygen_bond_angstrom": 2.126, "share_of_its_oxygens_on_Si": 0.55, "share_of_its_oxygens_on_Hf": 0.35}, "La": {"effective_coordination_number": 4.57, "oxygen_bond_angstrom": 2.414, "share_of_its_oxygens_on_Si": 0.67, "share_of_its_oxygens_on_Hf": 0.33}}, "Si_O_Si_bridges": 40, "oxygens_on_one_Si": 16, "O_O_bonds": 0}, "structure_from_the_learned_potentials": {"cell_angstrom": [10.5, 10.5, 29.0], "elements": "O O Si O O O O O O Si Si O Si Si Si O O O Si O O O Si O O O Si Si O O Si O O O Si O Si O O Si O O O O O Si O Si O Si Si O O Si Si Si O O O O O Si O O O O Si Si O O O O Hf O O Hf Hf O O Hf O O O Hf O O O O O O O O O Hf O O O Hf Hf O O Hf O Hf O O Hf O Hf O Hf O O O Hf O Hf Hf O O O O O Hf Hf O Hf Hf Hf Hf O O O O O O Hf O O O O Hf O O O O In La O O O In In O O O In In O O O O La In", "tags": "01111011100000101111101111100001011011100010001001100011011011101101010121122121111122211211222211222111122221212111122222112112111111221122222211111111111111111111", "positions_angstrom": [[4.499, 5.243, 7.998], [0.922, 6.732, 10.786], [6.285, 6.719, 15.229], [4.919, 5.923, 14.803], [2.894, 2.636, 12.311], [5.368, 9.921, 7.828], [3.503, 7.775, 17.813], [9.284, 0.147, 9.957], [8.662, 6.211, 10.96], [0.792, 3.009, 8.649], [7.914, 2.068, 6.374], [8.447, 5.785, 8.507], [2.76, 0.124, 5.634], [0.438, 2.083, 5.864], [7.737, 6.656, 9.678], [2.792, 8.955, 5.22], [2.346, 5.649, 12.725], [9.63, 8.525, 11.544], [9.983, 6.946, 11.55], [7.986, 8.274, 9.527], [10.28, 6.272, 13.037], [0.823, 3.657, 5.479], [3.35, 9.4, 11.217], [5.996, 1.01, 9.849], [5.966, 1.499, 12.526], [8.452, 2.169, 11.528], [1.582, 2.681, 11.398], [3.788, 9.513, 8.021], [1.086, 4.467, 7.93], [6.609, 2.054, 5.369], [2.963, 7.455, 6.051], [3.277, 7.823, 11.606], [4.731, 3.863, 5.744], [5.292, 4.079, 10.504], [4.859, 5.33, 9.594], [4.02, 1.155, 5.215], [2.465, 6.492, 11.286], [9.639, 1.283, 14.835], [4.835, 9.877, 11.691], [8.201, 5.135, 7.05], [9.337, 1.757, 5.621], [6.716, 5.608, 6.481], [0.502, 1.464, 11.444], [8.079, 3.522, 7.078], [2.84, 0.066, 7.253], [6.01, 0.874, 8.244], [6.13, 6.4, 9.752], [5.057, 2.26, 5.902], [9.622, 5.495, 6.28], [9.617, 1.63, 10.589], [6.045, 0.384, 11.345], [3.342, 8.028, 7.528], [1.396, 0.926, 5.174], [5.08, 5.308, 6.469], [9.204, 10.182, 14.975], [7.294, 3.976, 15.71], [7.493, 1.018, 7.565], [1.936, 2.874, 9.799], [3.804, 5.034, 18.138], [1.676, 6.366, 6.068], [3.395, 5.745, 10.216], [0.866, 4.981, 13.132], [9.881, 2.744, 9.422], [4.261, 6.503, 5.67], [3.36, 9.604, 9.597], [7.083, 3.489, 14.174], [0.707, 5.04, 6.417], [8.575, 9.351, 10.611], [0.707, 1.94, 7.446], [0.628, 3.942, 11.924], [5.08, 1.998, 7.514], [5.738, 7.777, 16.407], [9.073, 4.739, 22.287], [5.419, 10.227, 20.099], [7.238, 9.924, 18.313], [3.821, 2.152, 23.393], [7.321, 2.153, 23.395], [8.839, 2.17, 19.434], [5.57, 6.101, 23.768], [1.96, 8.96, 18.578], [0.349, 10.234, 18.259], [1.572, 7.635, 15.296], [0.365, 7.719, 18.042], [9.105, 8.911, 18.439], [0.317, 8.876, 22.011], [9.074, 3.297, 23.817], [3.821, 8.875, 22.008], [0.608, 4.396, 14.594], [5.314, 0.052, 16.296], [3.825, 6.153, 21.809], [2.015, 2.268, 19.84], [8.125, 7.232, 17.853], [7.315, 8.874, 22.01], [9.066, 9.988, 22.295], [7.319, 6.155, 21.809], [9.066, 0.853, 23.767], [3.9, 2.429, 18.205], [0.346, 6.366, 19.694], [5.569, 9.991, 22.298], [7.325, 3.625, 22.001], [2.07, 3.294, 23.811], [0.261, 1.159, 19.625], [6.008, 3.437, 16.54], [5.468, 3.821, 18.444], [9.209, 4.992, 20.096], [0.321, 6.156, 21.808], [5.574, 4.741, 22.286], [5.57, 0.856, 23.774], [0.318, 7.398, 23.398], [9.086, 10.258, 20.161], [3.819, 7.399, 23.397], [3.579, 10.296, 18.15], [9.065, 8.543, 23.822], [5.478, 5.077, 20.151], [9.238, 3.816, 18.31], [2.087, 5.017, 20.097], [7.448, 6.385, 19.569], [0.319, 2.152, 23.391], [2.069, 6.099, 23.764], [3.823, 3.623, 21.999], [2.069, 0.852, 23.764], [0.317, 0.904, 21.808], [9.146, 7.566, 20.068], [7.266, 0.843, 19.76], [7.316, 7.399, 23.399], [0.406, 5.027, 18.077], [2.104, 3.687, 18.337], [2.069, 9.986, 22.292], [5.364, 9.092, 17.944], [3.854, 6.41, 19.628], [3.862, 8.929, 14.465], [0.356, 2.484, 17.926], [2.077, 10.267, 20.188], [5.653, 7.514, 19.336], [3.827, 0.904, 21.81], [2.069, 8.542, 23.82], [3.804, 1.094, 19.749], [1.94, 0.683, 15.326], [7.316, 0.905, 21.811], [0.321, 3.624, 21.997], [5.566, 8.546, 23.826], [2.073, 4.738, 22.286], [9.07, 6.101, 23.766], [5.572, 3.299, 23.812], [6.965, 7.725, 14.181], [5.825, 2.242, 19.674], [3.523, 7.218, 15.656], [4.86, 3.656, 12.606], [7.343, 4.674, 18.425], [2.459, 3.133, 16.362], [7.427, 5.63, 15.65], [7.961, 1.811, 13.415], [0.692, 2.461, 15.543], [8.721, 3.529, 16.369], [2.102, 7.556, 19.988], [7.697, 10.433, 14.324], [5.842, 9.481, 14.519], [3.629, 1.275, 16.353], [10.217, 9.216, 14.167], [2.2, 10.072, 12.08], [9.078, 9.351, 16.363], [7.36, 9.938, 11.521], [9.911, 7.11, 15.588], [1.843, 9.532, 14.022]]}, "structure_after_r2SCAN": {"cell_angstrom": [10.5, 10.5, 29.0], "elements": "O O Si O O O O O O Si Si O Si Si Si O O O Si O O O Si O O O Si Si O O Si O O O Si O Si O O Si O O O O O Si O Si O Si Si O O Si Si Si O O O O O Si O O O O Si Si O O O O Hf O O Hf Hf O O Hf O O O Hf O O O O O O O O O Hf O O O Hf Hf O O Hf O Hf O O Hf O Hf O Hf O O O Hf O Hf Hf O O O O O Hf Hf O Hf Hf Hf Hf O O O O O O Hf O O O O Hf O O O O In La O O O In In O O O In In O O O O La In", "tags": "01111011100000101111101111100001011011100010001001100011011011101101010121122121111122211211222211222111122221212111122222112112111111221122222211111111111111111111", "positions_angstrom": [[4.499, 5.243, 7.998], [0.882, 6.692, 10.61], [6.41, 6.975, 14.738], [5.057, 6.075, 14.439], [2.767, 2.808, 12.414], [5.368, 9.921, 7.828], [3.761, 8.089, 17.477], [9.364, 0.201, 9.788], [8.62, 6.308, 10.946], [0.792, 3.009, 8.649], [7.914, 2.068, 6.374], [8.447, 5.785, 8.507], [2.76, 0.124, 5.634], [0.438, 2.083, 5.864], [7.757, 6.725, 9.618], [2.792, 8.955, 5.22], [2.398, 5.691, 12.531], [9.754, 8.596, 11.356], [9.997, 7.007, 11.432], [8.069, 8.317, 9.374], [10.348, 6.393, 12.923], [0.823, 3.657, 5.479], [3.404, 9.564, 11.182], [5.964, 1.064, 9.841], [5.961, 1.26, 12.612], [8.287, 2.132, 11.319], [1.504, 2.722, 11.425], [3.788, 9.513, 8.021], [1.086, 4.467, 7.93], [6.609, 2.054, 5.369], [2.963, 7.455, 6.051], [2.846, 8.123, 11.76], [4.731, 3.863, 5.744], [5.095, 4.305, 10.61], [4.845, 5.514, 9.568], [4.02, 1.155, 5.215], [2.41, 6.676, 11.189], [9.833, 1.466, 14.618], [5.014, 9.661, 11.514], [8.201, 5.135, 7.05], [9.337, 1.757, 5.621], [6.716, 5.608, 6.481], [0.373, 1.542, 11.475], [8.079, 3.522, 7.078], [2.84, 0.066, 7.253], [6.01, 0.874, 8.244], [6.157, 6.505, 9.673], [5.057, 2.26, 5.902], [9.622, 5.495, 6.28], [9.564, 1.671, 10.49], [6.127, 0.328, 11.266], [3.342, 8.028, 7.528], [1.396, 0.926, 5.174], [5.08, 5.308, 6.469], [9.463, 10.337, 14.691], [7.451, 4.283, 15.325], [7.493, 1.018, 7.565], [1.907, 2.854, 9.831], [4.026, 5.391, 17.746], [1.676, 6.366, 6.068], [3.483, 6.255, 10.087], [0.912, 5.094, 13.008], [9.862, 2.822, 9.384], [4.261, 6.503, 5.67], [3.345, 9.617, 9.573], [7.195, 3.662, 13.844], [0.707, 5.04, 6.417], [8.679, 9.395, 10.439], [0.707, 1.94, 7.446], [0.541, 4.009, 11.878], [5.08, 1.998, 7.514], [5.989, 7.949, 16.028], [9.317, 5.092, 21.926], [5.695, 10.59, 19.801], [7.481, 10.197, 17.959], [4.066, 2.505, 23.031], [7.566, 2.506, 23.033], [9.084, 2.485, 19.048], [5.815, 6.454, 23.406], [2.229, 9.301, 18.232], [0.596, 10.563, 17.93], [1.753, 7.721, 15.067], [0.636, 8.048, 17.755], [9.368, 9.23, 18.118], [0.562, 9.228, 21.65], [9.318, 3.65, 23.455], [4.065, 9.228, 21.646], [0.724, 4.6, 14.509], [5.584, 0.328, 15.886], [4.069, 6.506, 21.447], [2.246, 2.61, 19.457], [8.459, 7.461, 17.504], [7.56, 9.226, 21.648], [9.31, 10.34, 21.933], [7.563, 6.508, 21.447], [9.311, 1.206, 23.405], [4.124, 2.772, 17.881], [0.592, 6.689, 19.338], [5.813, 10.344, 21.936], [7.57, 3.977, 21.639], [2.314, 3.647, 23.449], [0.502, 1.502, 19.266], [6.16, 3.799, 16.177], [5.687, 4.163, 18.085], [9.46, 5.31, 19.733], [0.566, 6.508, 21.446], [5.818, 5.094, 21.924], [5.814, 1.209, 23.412], [0.562, 7.751, 23.036], [9.33, 10.597, 19.809], [4.064, 7.752, 23.036], [3.893, 10.601, 17.812], [9.31, 8.896, 23.46], [5.694, 5.408, 19.791], [9.444, 4.14, 17.942], [2.318, 5.35, 19.708], [7.688, 6.706, 19.214], [0.564, 2.504, 23.029], [2.313, 6.452, 23.402], [4.068, 3.976, 21.637], [2.314, 1.205, 23.402], [0.562, 1.257, 21.446], [9.374, 7.897, 19.742], [7.505, 1.143, 19.399], [7.56, 7.752, 23.037], [0.605, 5.376, 17.67], [2.346, 4.01, 17.946], [2.313, 10.339, 21.93], [5.648, 9.354, 17.448], [4.102, 6.759, 19.261], [3.995, 9.135, 14.341], [0.596, 2.82, 17.538], [2.342, 10.615, 19.825], [5.917, 7.835, 18.951], [4.071, 1.257, 21.448], [2.313, 8.895, 23.458], [4.076, 1.413, 19.394], [2.126, 0.824, 15.238], [7.561, 1.258, 21.449], [0.566, 3.977, 21.635], [5.811, 8.898, 23.464], [2.317, 5.091, 21.924], [9.314, 6.454, 23.404], [5.816, 3.652, 23.45], [6.868, 7.977, 13.6], [6.103, 2.562, 19.256], [3.7, 7.349, 15.395], [4.764, 3.822, 12.699], [7.563, 4.99, 18.085], [2.767, 3.392, 15.962], [7.605, 5.92, 15.135], [8.081, 1.92, 13.282], [0.945, 2.614, 15.271], [8.849, 3.849, 16.031], [2.362, 7.904, 19.651], [7.943, 10.519, 14.109], [5.924, 9.809, 13.992], [3.894, 1.535, 16.032], [10.478, 9.412, 13.856], [2.581, 10.616, 12.041], [9.382, 9.515, 16.08], [7.481, 9.954, 11.371], [10.158, 7.174, 15.484], [2.039, 9.723, 13.847]]}, "run_times": ["melt and quench of 2 cells with the learned potential PET-MAD, 64 runs (164 atoms): 2,007 to 5,425 s each on 4 vCPUs (AMD EPYC, Intel Xeon).", "r²SCAN relaxation, 127 runs (164 atoms): 134 to 1,088 s each on 16 vCPUs (AMD EPYC, Intel Xeon).", "HSE06 single point, 4 runs (164 atoms): 428 to 749 s each on 16 vCPUs (AMD EPYC)."]}